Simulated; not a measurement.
{"formula": "ZrSnF6", "space_group": "P2/c", "property": "dielectric response", "method": {"name": "r²SCAN perturbation theory for the field, and r²SCAN+rVV10 finite displacements for the vibrations, at 0 K", "program": "dft", "known_error": "In our tests against measurements, in r²SCAN, electronic permittivities under 5, in transition metals' compounds, were typically 10% off (4 crystals), and static ones under 20 were 4% off (85, mostly measured at room temperature)."}, "notes": ["The indices and the reflectance, at normal incidence, hold well below the gap and above the vibrations, and the polarisability is by Clausius and Mossotti's relation. A single permittivity is a mean over directions, and the single index and the reflectance follow from the mean electronic permittivity. The principal indices are listed lowest first, and the birefringence is their spread.", "Tensors have x along a and y in the plane of a and b, and a Born tensor is that of the atom at its site's listed position, with a row for each direction of the field. An element's sites are numbered in the structure's order.", "The listed frequencies are harmonic, at Γ and transverse, with each degenerate set given once. Stability away from Γ wasn't calculated.", "The values leave out spin–orbit coupling.", "The remaining notes are on the crystal's structure and ground state.", "The gap of a halide in r²SCAN+rVV10 is typically 25 to 35% too narrow, by our tests."], "caution": "The crystal's structure or ground state is in some doubt; see the notes after the results.", "values": {"static_permittivity": 17.2, "electronic_permittivity": 3.09, "ionic_permittivity": 14.1, "refractive_index": 1.76, "principal_refractive_indices": [1.71, 1.769, 1.791], "birefringence": 0.082, "reflectance_below_the_gap": 0.075, "electronic_polarisability_Å3_per_formula_unit": 10.5, "static_permittivity_tensor": [[16.6, 0, 2.3], [0, 10.0, 0], [2.3, 0, 25.1]], "electronic_permittivity_tensor": [[3.14, 0, -0.03], [0, 2.92, 0], [-0.03, 0, 3.2]], "born_charges_e": [{"site": "Zr", "mean": 5.19, "tensor": [[5.42, 0, 0.22], [0, 4.78, 0], [-0.03, 0, 5.38]]}, {"site": "Sn", "mean": 3.42, "tensor": [[3.51, 0, 0.07], [0, 3.23, 0], [0.22, 0, 3.51]]}, {"site": "F1", "mean": -1.34, "tensor": [[-1.13, -0.24, 0.25], [-0.26, -1.09, -0.36], [0.32, -0.42, -1.8]]}, {"site": "F2", "mean": -1.54, "tensor": [[-1.28, -0.71, -0.39], [-0.69, -1.44, -0.72], [-0.41, -0.87, -1.89]]}, {"site": "F3", "mean": -1.43, "tensor": [[-2.05, -1.15, 0], [-1.08, -1.48, -0.06], [-0.01, 0.01, -0.75]]}], "infrared_active_frequencies_cm-1": [85, 116, 118, 137, 171, 172, 195, 201, 217, 234, 260, 286, 297, 327, 343, 395, 397, 404, 406, 430, 556], "permittivity_that_each_adds": [4.04, 0.82, 3.08, 0.64, 0.52, 0.34, 1.76, 0.22, 0.09, 0.0, 0.17, 0.17, 0.05, 0.15, 0.02, 0.22, 0.74, 0.15, 0.4, 0.54, 0.0], "other_optical_frequencies_cm-1": [47, 68, 79, 107, 136, 140, 164, 185, 185, 213, 227, 248, 249, 270, 305, 311, 337, 364, 381, 396, 411, 450, 466, 547], "highest_polar_longitudinal_frequency_cm-1": 590}, "structure": {"cell": {"a": 6.614, "b": 5.128, "c": 7.319, "beta": 120.01}, "sites": [["Zr", "2e", 0, 0.02, 0.25], ["Sn", "2f", 0.5, 0.5294, 0.25], ["F", "4g", 0.1074, 0.1955, 0.0262], ["F", "4g", 0.2351, 0.3075, 0.4157], ["F", "4g", 0.3083, 0.1689, 0.8099]], "relaxed_in": "r²SCAN+rVV10", "starting_structure": "a measured one from the Crystallography Open Database"}, "ground_state": {"method": "r²SCAN+rVV10", "program": "dft", "energy_above_hull_meV_per_atom": 0, "magnetic_order": "none"}, "notes_on_the_results": {"notes": ["Light that passes straight through the layers has indices of 1.769 and 1.791, which differ by 0.022.", "For a field straight across the layers the static permittivity is 10.0. Of the 14.1 that the ions add to the mean permittivity, 4.04 comes from the vibration at 85 cm⁻¹ (kinetic energy 58% Sn, 30% F and 12% Zr), 3.08 from that at 118 cm⁻¹ (50% Sn and 46% F) and 1.76 from that at 195 cm⁻¹ (77% F and 21% Zr). The polar vibrations' mean frequency, weighted by what each adds and taken over inverse squares, is 121 cm⁻¹.", "The lowest optical vibration's kinetic energy is 87% F and 13% Sn, and the highest one's 100% F.", "The structure's symmetry forbids piezoelectricity.", "The remaining notes are on the crystal's structure and ground state.", "Only estimates put some other structures of this formula higher, so one may still be lower. They rest partly on a stored DFT result in the DFT code's r²SCAN, shifted by a fit to the scale of the DFT code's r²SCAN+rVV10, and partly on a structure that a learned potential relaxed, and DFT didn't."]}, "run_times": {"this_property": ["r²SCAN+rVV10 finite-difference Γ-point phonons with their ground state (16 atoms, 48 k-points): 64 s on 16 vCPUs (AMD EPYC).", "r²SCAN DFPT permittivity and Born charges with their ground state (16 atoms, 48 k-points, further k-points of its own for the field's response): 11 s on 16 vCPUs (AMD EPYC).", "Together these used 20 vCPU-minutes."]}}